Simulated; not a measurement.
{"formula": "LiMnOsO6", "space_group": "C2", "property": "band gap", "method": {"name": "HSE06, without phonons or spin–orbit coupling", "program": "dft", "known_error": "In our tests on 44 magnetic insulators of 3d metals, HSE06 missed the measured gap, mostly an edge of absorption, by 0.7 eV on average, and was usually too wide."}, "notes": ["Whether the gap is direct is judged in the zone of the magnetic cell, which is twice as large as the crystal's primitive cell and folds its bands.", "Spin–orbit coupling, which is left out, may change this gap.", "The remaining notes are on the crystal's structure and ground state.", "The magnetic orders were compared without spin–orbit coupling, which is strong on Os, and can change which is lowest.", "r²SCAN can choose the wrong magnetic order, or give one to a crystal that really has none."], "caution": "Some of these results are doubtful; see the notes after them.", "structure": {"cell": {"a": 4.942, "b": 8.822, "c": 4.991, "beta": 105.21}, "sites": [["Li", "2a", 0, 0, 0], ["Mn", "2b", 0, 0.5503, 0.5], ["Os", "2b", 0, 0.2202, 0.5], ["O", "4c", 0.1921, 0.3848, 0.703], ["O", "4c", 0.2383, 0.1795, 0.2728], ["O", "4c", 0.2468, 0.0785, 0.7199]], "relaxed_in": "r²SCAN", "starting_structure": "a calculated one from the Open Quantum Materials Database"}, "values": {"band_gap_eV": 1.55, "gap_type": "indirect, but nearly direct", "least_direct_gap_eV": 1.56, "band_gap_with_spin_orbit_eV": null}, "ground_state": {"method": "r²SCAN", "program": "dft", "energy_above_hull_meV_per_atom": 136, "band_gap_eV": 0.49, "band_gap_with_spin_orbit_eV": 0.36, "magnetic_order": "antiferromagnetic", "kind_of_order_is_decided_in_this_method": false}, "notes_on_the_results": {"notes": ["HSE06 can hold up moments and open a false gap in a compound of a 4d or 5d metal that is really a metal, as many ruthenates and molybdates are.", "HSE06 with spin–orbit coupling isn't set up here for magnets. The change that the coupling makes in r²SCAN would leave a gap of 1.42 eV, but what it does to this partly filled shell there needn't hold in HSE06.", "The remaining notes are on the crystal's structure and ground state.", "Started from a learned potential's guess instead, DFT relaxes the crystal into another form, with space group P312 and 10.73 Å³ per atom, which is 8 meV per atom lower, and which the energy above the hull doesn't count."]}, "run_times": {"this_property": ["HSE06 single point with band energies (18 atoms, 45 k-points, bands at 8 k-points, spin-polarised): 84 s on 16 vCPUs (Intel Xeon)."]}}